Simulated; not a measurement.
{"material": "amorphous Si₇₈Ca₂₂ oxynitride with 65% N", "family": "silicate glasses and oxynitrides", "design": {"base": "Si", "second": "Ca", "second_percent": 22, "third": null, "third_percent": 0, "fourth": null, "fourth_percent": 0, "nitrogen": 65}, "nominal_atomic_percent": {"Ca": 9.39, "N": 37.26, "O": 20.06, "Si": 33.29}, "method": "One cell of this glass, which learned potentials quenched from the melt and DFT then relaxed. One cell's values scatter about the glass's. Springs kept the hot anions from pairing. So fast a quench leaves more disorder than a real glass has, and the composition may really crystallise or unmix. VASP then calculated the cells in r²SCAN+rVV10 at one k-point, without spin. A cell counts as relaxed if no force is over 0.15 eV/Å. A learned potential proposes how the ions follow a strain or a field, and directions in which it slides are pinned. That can leave one cell's modulus a fifth too high. The moduli are Voigt's averages, an upper bound. Neighbours are counted within 1.32 times the cation's usual distance to its three nearest anions, and their means are over the cations. The mean bond length averages each kind of bond's median. The formation energy is from the elements' crystals and molecules, whose runs had their own cutoff and k-meshes, with no correction. The electrons' responses are plain r²SCAN's. The spectrum is of independent electrons on a finer mesh, with the empty bands raised by HSE06's shift. Tauc's line is fitted where α is 30,000 to 200,000 per cm, and no gap is given where it ends well below the cells' lowest transitions. The index is at 633 nm, from ε∞ in a finite field, with that spectrum's dispersion.", "check_against_measurements": {"summary": "Against measurements on dense films and bulk glasses of oxides and oxynitrides, this method's mean error, and its root-mean-square error in a change, were: density 1% low and 5% (45 cases); Young's modulus 18% low and 21% (29 cases); index 1% high and 3% (34 cases); dielectric constant κ 3% low and 37% (76 cases); Tauc gap 13% low and 23% (31 cases, and 1 with no value). Over amorphous materials of all sorts, they were 1% high and 2% for 50 bond lengths, and 1% high and 13% for 53 coordination numbers. No formation energy or thermal conductivity was compared.", "properties": {"density": {"bar": "met", "least_change_taken_as_resolved": "12%"}, "Young's modulus": {"bar": "missed, with an error in a change of 21% (23% among films), against a bar of 11% and 64% for predicting no change", "least_change_taken_as_resolved": "26%"}, "refractive index": {"bar": "missed, with an error in a change of 4.1% among films, against a bar of 3.5% and 19% for predicting no change", "least_change_taken_as_resolved": "7%"}, "dielectric constant κ": {"bar": "missed, with an error in a change of 37% (45% among films), against a bar of 15% and 90% for predicting no change", "least_change_taken_as_resolved": "45%"}, "Tauc gap": {"bar": "missed, with an error in a change of 23%, against a bar of 9% and 39% for predicting no change", "least_change_taken_as_resolved": "26%"}, "mean bond length": {"bar": "missed, with an error in a change of 2.7% among films, against a bar of 2% and 22% for predicting no change", "least_change_taken_as_resolved": "4%"}, "mean coordination number": {"bar": "missed, with an error in a change of 13% (15% among films), against a bar of 10% and 69% for predicting no change", "least_change_taken_as_resolved": "17%"}}}, "atoms_in_the_cell": {"Ca": 9, "N": 38, "O": 20, "Si": 34}, "density_g_per_cm3": 2.804, "youngs_modulus_gpa": 127.964, "mean_coordination": 4.395, "mean_bond_length_angstrom": 1.925, "formation_energy_ev_per_atom": -1.77, "bulk_modulus_gpa": 81.706, "shear_modulus_gpa": 51.641, "failures": [], "structure_from_the_learned_potential": {"cubic_cell_side_angstrom": 10.879, "positions_angstrom": {"Ca": [[1.278, 9.387, 3.31], [0.644, 1.645, 10.174], [8.506, 2.573, 5.694], [0.759, 8.695, 9.392], [6.795, 9.312, 1.816], [5.71, 2.743, 2.819], [4.004, 6.918, 9.766], [4.489, 0.299, 7.967], [6.529, 8.847, 8.191]], "N": [[9.11, 7.287, 2.875], [8.386, 8.227, 0.403], [1.95, 7.574, 5.92], [5.651, 0.572, 1.77], [1.262, 0.402, 4.886], [4.169, 0.172, 10.253], [3.944, 5.131, 1.473], [0.213, 10.762, 7.82], [10.593, 7.276, 7.656], [0.077, 2.285, 6.161], [9.738, 1.357, 3.796], [4.023, 1.072, 4.053], [9.03, 8.487, 5.501], [0.296, 4.897, 10.185], [1.041, 3.172, 3.742], [4.641, 2.756, 7.7], [2.306, 2.741, 1.035], [5.026, 9.279, 3.491], [8.888, 3.091, 10.343], [2.095, 6.219, 8.338], [2.785, 7.455, 2.98], [8.442, 5.723, 9.728], [0.699, 4.996, 6.09], [7.12, 5.81, 1.394], [2.622, 5.367, 4.11], [1.626, 3.356, 8.226], [10.099, 9.776, 2.161], [5.119, 7.521, 1.43], [6.757, 7.205, 4.517], [6.329, 9.564, 5.986], [8.349, 5.342, 4.253], [4.369, 7.472, 5.485], [8.554, 0.338, 6.351], [5.564, 5.012, 3.464], [7.692, 6.997, 7.316], [2.629, 1.172, 6.876], [3.257, 9.956, 1.873], [9.592, 4.932, 1.503]], "O": [[9.837, 4.007, 7.988], [6.494, 4.214, 5.926], [6.424, 7.075, 9.765], [2.895, 3.495, 5.787], [1.281, 5.135, 1.831], [3.168, 4.522, 10.027], [7.884, 2.889, 2.125], [6.641, 1.283, 10.131], [6.022, 5.028, 8.364], [3.308, 9.89, 5.78], [4.07, 8.68, 7.961], [1.415, 10.629, 10.704], [10.617, 2.6, 1.399], [0.039, 7.341, 0.868], [4.917, 2.801, 0.421], [7.912, 10.254, 3.789], [7.319, 2.768, 7.993], [8.943, 0.878, 8.993], [2.799, 8.551, 10.515], [8.855, 9.245, 8.15]], "Si": [[9.33, 10.796, 3.193], [7.23, 6.096, 8.583], [7.649, 6.765, 0.037], [2.999, 0.529, 5.236], [0.299, 1.797, 4.464], [4.044, 8.445, 2.3], [6.627, 5.435, 4.66], [7.907, 9.924, 5.497], [5.987, 3.675, 7.458], [9.605, 8.247, 1.552], [1.047, 6.536, 7.013], [7.875, 2.036, 9.394], [5.499, 5.938, 2.02], [5.652, 8.453, 4.894], [8.464, 7.217, 4.465], [2.738, 5.773, 2.478], [2.976, 6.915, 4.684], [1.118, 3.24, 2.032], [0.308, 3.689, 7.116], [8.458, 5.689, 2.528], [9.392, 10.772, 7.735], [3.053, 2.807, 7.243], [9.083, 3.28, 1.195], [3.395, 8.436, 6.524], [9.578, 4.499, 9.545], [9.144, 7.865, 7.157], [5.264, 1.139, 0.214], [1.75, 4.241, 4.933], [0.05, 5.698, 0.807], [4.482, 10.846, 2.861], [0.942, 0.782, 6.658], [1.798, 4.825, 9.182], [2.927, 10.107, 0.125], [3.562, 3.713, 0.532]]}}, "structure_relaxed_by_dft": {"cubic_cell_side_angstrom": 10.868, "positions_angstrom": {"Ca": [[1.293, 9.403, 3.247], [0.643, 1.649, 10.151], [8.481, 2.554, 5.68], [0.738, 8.691, 9.396], [6.794, 9.319, 1.816], [5.706, 2.745, 2.828], [3.992, 6.924, 9.764], [4.477, 0.284, 7.952], [6.515, 8.823, 8.177]], "N": [[9.144, 7.258, 2.88], [8.379, 8.216, 0.41], [1.94, 7.571, 5.92], [5.644, 0.588, 1.764], [1.255, 0.392, 4.88], [4.136, 0.199, 10.237], [3.94, 5.142, 1.462], [0.218, 10.746, 7.841], [10.577, 7.255, 7.669], [0.061, 2.27, 6.158], [9.721, 1.368, 3.783], [4.01, 1.078, 4.05], [9.033, 8.47, 5.502], [0.3, 4.89, 10.173], [1.055, 3.16, 3.74], [4.639, 2.731, 7.698], [2.316, 2.734, 1.028], [5.024, 9.281, 3.478], [8.874, 3.084, 10.331], [2.103, 6.206, 8.32], [2.783, 7.463, 2.964], [8.428, 5.714, 9.72], [0.69, 4.99, 6.078], [7.12, 5.807, 1.403], [2.605, 5.378, 4.098], [1.617, 3.346, 8.216], [10.085, 9.768, 2.156], [5.125, 7.523, 1.422], [6.755, 7.205, 4.51], [6.327, 9.559, 5.984], [8.336, 5.338, 4.254], [4.361, 7.48, 5.46], [8.57, 0.334, 6.338], [5.548, 5.018, 3.461], [7.677, 6.979, 7.305], [2.615, 1.176, 6.869], [3.259, 9.962, 1.862], [9.589, 4.908, 1.499]], "O": [[9.825, 4.003, 7.983], [6.481, 4.211, 5.923], [6.413, 7.067, 9.753], [2.908, 3.508, 5.788], [1.286, 5.129, 1.827], [3.168, 4.521, 10.012], [7.879, 2.87, 2.126], [6.618, 1.279, 10.096], [6.002, 5.014, 8.364], [3.327, 9.889, 5.802], [4.077, 8.649, 7.963], [1.39, 10.624, 10.705], [10.615, 2.576, 1.392], [0.051, 7.326, 0.877], [4.929, 2.816, 0.42], [7.905, 10.23, 3.794], [7.325, 2.77, 7.979], [8.927, 0.868, 8.989], [2.782, 8.553, 10.506], [8.833, 9.229, 8.134]], "Si": [[9.319, 10.79, 3.192], [7.216, 6.079, 8.576], [7.64, 6.757, 0.039], [2.987, 0.525, 5.234], [0.294, 1.793, 4.464], [4.045, 8.448, 2.287], [6.615, 5.434, 4.658], [7.912, 9.906, 5.503], [5.977, 3.664, 7.453], [9.601, 8.234, 1.556], [1.041, 6.527, 7.007], [7.866, 2.034, 9.383], [5.497, 5.935, 2.013], [5.651, 8.456, 4.879], [8.465, 7.209, 4.456], [2.736, 5.78, 2.469], [2.959, 6.925, 4.673], [1.128, 3.213, 2.034], [0.299, 3.681, 7.1], [8.463, 5.669, 2.53], [9.385, 10.755, 7.737], [3.048, 2.803, 7.239], [9.082, 3.26, 1.193], [3.392, 8.417, 6.522], [9.568, 4.493, 9.538], [9.133, 7.841, 7.157], [5.252, 1.15, 0.208], [1.756, 4.243, 4.928], [0.055, 5.682, 0.809], [4.477, 10.849, 2.856], [0.931, 0.772, 6.66], [1.798, 4.816, 9.166], [2.912, 10.114, 0.124], [3.565, 3.718, 0.53]]}}, "run_times": ["melt and quench on the learned potential PET-MAD-S 1.6 (with VASP's single points, to correct its pressure), 6 runs (96 to 103 atoms): 5,459 to 11,321 s each on 4 vCPUs (AMD EPYC).", "r²SCAN+rVV10 relaxation in VASP, 6 runs (96 to 103 atoms): 210 to 509 s each on 16 vCPUs (AMD EPYC, Intel Xeon).", "r²SCAN response to a field in VASP, 4 runs (96 to 103 atoms): 628 to 2,612 s each on 16 vCPUs (AMD EPYC, Intel Xeon).", "r²SCAN+rVV10 force constants in VASP, 4 runs (96 to 103 atoms): 321 to 464 s each on 16 vCPUs (AMD EPYC, Intel Xeon).", "r²SCAN+rVV10 elastic constants in VASP, 6 runs (96 to 103 atoms): 476 to 1,169 s each on 16 vCPUs (AMD EPYC, Intel Xeon).", "HSE06 levels in VASP, 4 runs (96 to 103 atoms): 105 to 141 s each on 16 vCPUs (AMD EPYC, Intel Xeon).", "r²SCAN optical spectrum in VASP, 4 runs (96 to 103 atoms): 351 to 578 s each on 16 vCPUs (AMD EPYC, Intel Xeon)."]}